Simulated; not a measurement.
{"formula": "Cr2CoIr", "space_group": "P4/mmm", "property": "plasma frequency and Fermi velocity", "method": {"name": "r²SCAN", "program": "The DFT code and BoltzTraP2 26.3.1", "known_error": "In our tests on 28 metals, its plasma frequencies missed the measured ones by 13% in the median and were mostly too high, most of all in the magnets Fe and FeSn, at 1.7 and 2.6 times the measured."}, "notes": ["BoltzTraP2 interpolated the bands from 630 irreducible k-points. The sums over the Fermi surface are at 300 K, without spin–orbit coupling, averaged over magnetic domains. The plasma frequency is Drude's, unscreened. All electrons are taken to have one mean free path λ, which isn't calculated. Correlations that make electrons heavier are left out.", "These are the figures of the magnetic order that is given, and can change much with that order.", "The remaining notes are on the crystal's structure and ground state.", "r²SCAN puts the magnetic metals Cr, Fe and Co too low in energy beside many of their compounds, so one that has been made can seem unstable, most of all where that element is among its competing phases.", "r²SCAN can give a metal moments that are too large, or that the real one lacks, and can choose the wrong order.", "r²SCAN's large moments on Cr made several metals' volumes over 5% too large in our tests."], "caution": "The crystal's structure or ground state is in some doubt; see the notes after the results.", "values": {"plasma_frequency_eV": 5.47, "rms_fermi_velocity_1e5_m_per_s": 3.83, "resistivity_times_mean_free_path_1e-16_ohm_m2": 6.96, "lowest_plasma_frequency_eV": 5.45, "highest_plasma_frequency_eV": 5.48, "resistivity_times_mean_free_path_along_best_axis_1e-16_ohm_m2": 6.9, "resistivity_times_mean_free_path_along_worst_axis_1e-16_ohm_m2": 6.99, "spin_polarisation_of_current_percent": -6}, "structure": {"cell": {"a": 3.656, "c": 3.801}, "sites": [["Cr", "2e", 0, 0.5, 0.5], ["Co", "1a", 0, 0, 0], ["Ir", "1c", 0.5, 0.5, 0]], "relaxed_in": "r²SCAN", "starting_structure": "a calculated one from the Alexandria database"}, "ground_state": {"method": "r²SCAN", "program": "dft", "energy_above_hull_meV_per_atom": 105, "magnetic_order": "ferrimagnetic"}, "notes_on_the_results": {"notes": ["The plasma frequency is 5.48 eV in the ab plane and 5.45 along c, with a root mean square of 5.47.", "The resistivity times λ is 6.99 × 10⁻¹⁶ Ω m² in the ab plane and 6.90 along c, with a harmonic mean of 6.96.", "The mean plasma frequency is 3.75 eV for the majority spin and 3.98 eV for the minority spin, which add in squares. In these sums the two spins have 0.35 and 0.64 states per eV and atom, with root-mean-square velocities of 4.42 and 3.47 × 10⁵ m/s. With one relaxation time, the current's spin polarisation is 6%, in favour of the minority spin.", "The remaining notes are on the crystal's structure and ground state.", "In its magnetic order, a distortion strains the crystal by up to 1.4%, which is averaged out in the structure that is given."]}, "run_times": {"this_property": ["r²SCAN single point with band energies, 3 runs (4 atoms, 4,056 k-points, spin-polarised): from 18 s (bands at 630 k-points) to 25 s (bands at 250 k-points) on 16 vCPUs, summing to 61 s.", "BoltzTraP2, band interpolation and Boltzmann transport, 2 runs (4 atoms, 13 bands): 13 s (250 irreducible k-points) and 15 s (630 irreducible k-points) on 4 vCPUs (AMD EPYC).", "Together these used 18 vCPU-minutes."]}}